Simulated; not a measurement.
{"formula": "SrAg2SnF8", "space_group": "P2/m", "property": "phonon spectrum", "method": {"name": "harmonic phonons by finite displacements in r²SCAN", "program": "The DFT code for the forces and phonopy 4.13 for the interpolation, with our own scripts for the force constants and sums", "known_error": "In our tests of r²SCAN on insulators without moments, the highest optical frequency at Γ, without any longitudinal shift, was typically 1.3% from the measured one (91 crystals) and the entropy at 298 K 1.2% (62), with nine in ten within about 6 and 4%, but one soft polar mode was 30% too low."}, "notes": ["The force constants are from frozen waves at 8 distinct wavevectors, on a superlattice that is at least 8 Å across.", "The LO–TO splitting is from Born charges and ε∞ found by perturbation theory with r²SCAN.", "The optical frequencies at Γ are without the shift of the longitudinal modes.", "On a superlattice under 10 Å across the displacements may be off by 5% or more, since it has few of the long waves on which they rest.", "The sums over the modes are given whether or not the crystal survives to each temperature, and leave out anharmonicity and thermal expansion.", "An instability between the calculated wavevectors could be missed, as could a weak one to a uniform strain.", "The Debye temperature is that of a Debye spectrum with the same mean frequency, and can lie far from the usual one, which rests on the sound waves.", "The dispersion's lines are in the reciprocal axes of the conventional cell, and run from Γ up to the wave that doubles the primitive cell. A point with * is interpolated, which is least sure for the lowest branches, and can make a real mode imaginary. At ζ = 0 the longitudinal modes have their shift for that direction. On a superlattice under 10 Å across, a low mode with * can be off by half or more, as one was in our test of HfVGe.", "Wavevectors q are in the reciprocal axes of the conventional cell.", "The values leave out spin–orbit coupling.", "The remaining notes are on the crystal's structure and ground state.", "r²SCAN puts Cu's and Ag's filled d levels too high, so such a compound's gap is typically 1 to 2 eV too narrow, and can close."], "values": {"has_imaginary_modes": false, "highest_frequency_cm-1": 585, "optical_frequencies_at_gamma_cm-1": [45, 54, 63, 77, 80, 87, 91, 107, 114, 117, 128, 159, 169, 180, 183, 205, 214, 218, 236, 245, 252, 267, 281, 297, 304, 307, 342, 433, 456, 476, 536, 548, 550], "highest_longitudinal_frequency_at_gamma_cm-1": 585, "frequencies_at_zone_boundary_cm-1": {"q = (1/2, 0, 1/2)": [23, 38, 59, 63, 74, 78, 82, 92, 93, 93, 95, 112, 123, 130, 170, 177, 198, 199, 211, 225, 233, 235, 259, 261, 268, 275, 301, 307, 308, 311, 440, 471, 488, 523, 547, 555], "q = (0, 1/2, 0)": [29, 34, 40, 47, 62, 66, 71, 76, 88, 96, 99, 131, 131, 137, 142, 161, 178, 197, 205, 209, 218, 236, 244, 266, 277, 287, 307, 312, 337, 344, 433, 456, 476, 548, 550, 568], "q = (0, 0, 1/2)": [34, 42, 47, 51, 51, 58, 71, 73, 78, 100, 103, 127, 133, 139, 155, 173, 205, 207, 211, 215, 225, 239, 263, 265, 273, 278, 289, 307, 313, 330, 449, 449, 488, 524, 547, 581], "q = (1/2, 0, 0)": [39, 56, 60, 65, 65, 68, 83, 86, 86, 90, 96, 98, 106, 128, 159, 176, 176, 184, 205, 208, 221, 251, 252, 257, 270, 302, 302, 312, 313, 321, 437, 459, 489, 528, 555, 560], "q = (1/2, 1/2, 1/2)": [39, 40, 60, 72, 74, 81, 82, 87, 98, 103, 110, 110, 125, 137, 142, 171, 187, 203, 213, 224, 226, 250, 263, 266, 274, 276, 279, 297, 305, 327, 441, 469, 488, 527, 547, 555], "q = (0, 1/2, 1/2)": [41, 48, 49, 50, 54, 64, 76, 81, 83, 115, 116, 120, 123, 136, 150, 176, 204, 208, 215, 222, 225, 252, 252, 254, 278, 285, 290, 298, 308, 334, 448, 456, 484, 532, 547, 573], "q = (1/2, 1/2, 0)": [47, 54, 56, 61, 64, 71, 77, 82, 90, 100, 105, 106, 124, 141, 143, 164, 171, 176, 203, 222, 222, 231, 241, 265, 282, 293, 304, 306, 321, 324, 437, 456, 488, 533, 555, 559]}, "dispersion_cm-1": {"(ζ, 0, 0)": {"ζ = 0": [0, 0, 0, 45, 62, 71, 77, 84, 91, 107, 107, 114, 117, 127, 159, 171, 180, 183, 205, 214, 228, 245, 252, 258, 281, 297, 304, 307, 314, 342, 433, 456, 490, 536, 548, 567], "ζ = 1/4*": [27, 35, 48, 49, 69, 76, 82, 85, 88, 98, 103, 108, 115, 139, 164, 170, 173, 177, 191, 210, 221, 248, 256, 257, 282, 292, 305, 310, 317, 333, 435, 456, 490, 532, 549, 567], "ζ = 1/2": [39, 56, 60, 65, 65, 68, 83, 86, 86, 90, 96, 98, 106, 128, 159, 176, 176, 184, 205, 208, 221, 251, 252, 257, 270, 302, 302, 312, 313, 321, 437, 459, 489, 528, 555, 560]}, "(0, ζ, 0)": {"ζ = 0": [0, 0, 0, 45, 54, 63, 77, 80, 87, 91, 107, 114, 117, 127, 169, 176, 180, 187, 205, 214, 218, 236, 245, 267, 273, 297, 304, 307, 340, 342, 433, 456, 476, 548, 550, 568], "ζ = 1/4*": [17, 22, 42, 48, 55, 61, 71, 78, 93, 94, 102, 110, 129, 131, 164, 166, 181, 188, 207, 211, 218, 236, 245, 267, 275, 291, 306, 310, 338, 343, 433, 456, 476, 548, 550, 568], "ζ = 1/2": [29, 34, 40, 47, 62, 66, 71, 76, 88, 96, 99, 131, 131, 137, 142, 161, 178, 197, 205, 209, 218, 236, 244, 266, 277, 287, 307, 312, 337, 344, 433, 456, 476, 548, 550, 568]}, "(0, 0, ζ)": {"ζ = 0": [0, 0, 0, 45, 55, 64, 77, 80, 91, 92, 107, 114, 117, 127, 159, 180, 183, 189, 205, 214, 223, 245, 250, 252, 281, 297, 304, 307, 311, 342, 433, 456, 486, 536, 548, 579], "ζ = 1/4*": [22, 24, 46, 50, 56, 63, 71, 77, 80, 83, 116, 124, 125, 132, 157, 175, 195, 195, 208, 214, 224, 245, 253, 254, 280, 292, 296, 306, 313, 336, 441, 452, 487, 531, 547, 580], "ζ = 1/2": [34, 42, 47, 51, 51, 58, 71, 73, 78, 100, 103, 127, 133, 139, 155, 173, 205, 207, 211, 215, 225, 239, 263, 265, 273, 278, 289, 307, 313, 330, 449, 449, 488, 524, 547, 581]}}, "density_of_states": {"bin_width_cm-1": 40, "percent_of_modes": [3, 16, 15, 7, 9, 10, 9, 12, 3, 0, 1, 4, 3, 7, 2]}, "mean_frequency_cm-1": 225, "mean_frequency_by_element_cm-1": {"Ag": 82, "Sr": 126, "Sn": 207, "F": 275}, "debye_temperature_of_the_mean_frequency_K": 432, "widest_gap_cm-1": 89, "branch_groups": [{"branches": 30, "range_cm-1": [0, 344], "kinetic_energy_percent": {"F": 62, "Ag": 20}}, {"branches": 3, "range_cm-1": [433, 510], "kinetic_energy_percent": {"F": 94}}, {"branches": 3, "range_cm-1": [523, 585], "kinetic_energy_percent": {"F": 86, "Sn": 14}}], "zero_point_energy_meV_per_atom": 41.8, "vibrational_free_energy_meV_per_atom": {"50 K": 41, "100 K": 37, "200 K": 19, "298 K": -8, "600 K": -134, "1000 K": -358}, "vibrational_entropy_J_per_K_mol_atoms": {"50 K": 4.4, "100 K": 11.3, "200 K": 22.7, "298 K": 31.0, "600 K": 47.3, "1000 K": 59.8}, "isochoric_heat_capacity_J_per_K_mol_atoms": {"50 K": 7.0, "100 K": 13.2, "200 K": 19.5, "298 K": 22.0, "600 K": 24.1, "1000 K": 24.6}, "isochoric_specific_heat_at_298_K_J_per_g_K": 0.46, "mean_on_site_force_constant_N_per_m": {"Ag": 57, "Sr": 102, "Sn": 519, "F": 108}, "rms_displacement_along_one_axis_at_298_K_Å": {"Ag": 0.143, "Sr": 0.114, "Sn": 0.11, "F": 0.143}, "rms_displacement_along_one_axis_at_0_K_Å": {"Ag": 0.049, "Sr": 0.045, "Sn": 0.038, "F": 0.069}, "rms_displacement_by_axis_at_298_K_Å": {"Ag": {"a": 0.175, "b": 0.119, "c": 0.125}, "Sr": {"a": 0.116, "b": 0.095, "c": 0.129}, "Sn": {"a": 0.124, "b": 0.083, "c": 0.12}, "F": {"a": 0.146, "b": 0.13, "c": 0.149}}}, "structure": {"cell": {"a": 4.256, "b": 7.567, "c": 5.656, "beta": 96.45}, "sites": [["Ag", "2i", 0, 0.2464, 0], ["Sr", "1g", 0.5, 0, 0.5], ["Sn", "1h", 0.5, 0.5, 0.5], ["F", "2m", -0.0111, 0, 0.2589], ["F", "2n", 0.0966, 0.5, 0.2908], ["F", "4o", 0.4068, 0.2976, 0.7081]], "relaxed_in": "r²SCAN", "starting_structure": "a calculated one from the Alexandria database"}, "ground_state": {"method": "r²SCAN", "program": "dft", "energy_above_hull_meV_per_atom": 55, "magnetic_order": "none"}, "notes_on_the_results": {"notes": ["The zone's boundary is listed only where a wave doubles the cell. The softest mode there has 55% of its kinetic energy on Ag, 24% on Sn and 13% on F. Ag moves furthest."]}, "run_times": {"this_property": ["r²SCAN single point, 27 runs (12 atoms, 128 k-points): 18 to 49 s each on 4 vCPUs, summing to 13 min.", "r²SCAN single point, 77 runs (24 atoms, 64 k-points): 10 to 37 s each on 16 vCPUs, summing to 22 min.", "r²SCAN DFPT permittivity and Born charges with their ground state (12 atoms, 84 k-points, further k-points of its own for the field's response): 46 s on 16 vCPUs (AMD EPYC).", "phonopy, phonon spectrum and thermal properties from given force constants (12 atoms): 4 s on 4 vCPUs (AMD EPYC).", "phonopy, phonon density of states from given force constants (12 atoms): 3 s on 4 vCPUs (AMD EPYC).", "phonopy, phonon dispersion from given force constants (12 atoms): 3 s on 4 vCPUs (AMD EPYC).", "Together these used 6.9 vCPU-hours."]}}